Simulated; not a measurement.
{"title": "The residual resistivity of amorphous Ru45Ta30C25", "composition, at.%": {"Ru": 45.0, "Ta": 30.0, "C": 25.0}, "series": ["The residual resistivity of amorphous Ru–Ta–C with Ru:Ta about 3:2", "The residual resistivity of amorphous Ru–Ta–C with about 25 at.% C"], "method": "The Kubo–Greenwood formula, summed by our own script on the levels and velocities of plane-wave PAW DFT in VASP 6.6.1, in r²SCAN, PBEsol and LDA, all on structures that PBEsol relaxed at 520 eV on 2×2×2 k-points. Each method has one self-consistent run on each cell, on 8 other inequivalent k-points, at 400 eV, with a Gaussian smearing of 0.1 eV and the PBE PAW datasets C, Ru and Ta. The runs have no spin, and no moments were tried. A periodic cell conducts perfectly by itself, so each one's conductivity, as a mean over directions, was summed with an added scattering rate η of 0.1 to 0.5 eV (a Lorentzian's half width), and fitted to 1/(ρ + aη) + cη. The result is the cells' mean ρ, and the extrapolation is our own. The atoms are at rest, so it leaves out phonons, as well as grain boundaries, surfaces, spin–orbit coupling and localisation beyond the cell.", "structures found by": "Three glasses of 140 atoms in a cube were quenched on the learned potential PET-MAD-XS, which has no spin, with every mass set to 40 u. Each random packing was held at 4200 K for 4 ps, cooled to 1260 K at a fixed volume, in 20 ps, and then further at zero pressure. The learned potential PET-MAD relaxed its atoms, and PBEsol then relaxed those and its volume. That is a far faster quench than any real one, and a deposited film may be less dense, differently ordered, partly crystalline or of several phases.", "our tests": "We haven't tested the size of the glass's cell, or the speed of its quench.", "lab check": "This method missed its lab check on glasses. r²SCAN (or PBEsol, for one with moments) was off by a factor of 1.5 on average, where our limit for passing is 1.35, against the measured resistivities of 14 amorphous alloys of transition metals with Si, Al or N. It was too low for 12 of them, and sevenfold too low for the richest in Si. It also put two of Ti with Si in the wrong order, among three pairs that differ only in composition. All were of two elements, only one had N, and none had Cu, Ru, Rh, Ir, B, C, O or two transition metals.", "results": {"r²SCAN": {"the residual resistivity, in µΩ·cm": 189, "the same from each cell alone, µΩ·cm": [210, 190, 167], "the same from η of 0.2 to 0.6 eV, µΩ·cm": 186, "states at the Fermi level, per eV and atom": 0.54}, "PBEsol": {"the residual resistivity, in µΩ·cm": 176, "the same from each cell alone, µΩ·cm": [196, 177, 156], "the same from η of 0.2 to 0.6 eV, µΩ·cm": 174, "states at the Fermi level, per eV and atom": 0.59}, "LDA": {"the residual resistivity, in µΩ·cm": 173, "the same from each cell alone, µΩ·cm": [192, 174, 154], "the same from η of 0.2 to 0.6 eV, µΩ·cm": 171, "states at the Fermi level, per eV and atom": 0.59}}, "the methods' range, as % of their mean": 9, "each element's rough share of the states at the Fermi level within the atoms' spheres, in r²SCAN, %": {"Ru": 69, "Ta": 27, "C": 4}, "the relaxed cells, in PBEsol": {"density, g/cm³": 13.2, "shortest and typical distance from an atom of the first element to the nearest of the second, Å": {"C–C": [2.58, 3.03], "C–Ta": [2.03, 2.16], "C–Ru": [1.94, 2.02], "Ta–Ta": [2.71, 2.95], "Ta–Ru": [2.44, 2.6], "Ru–Ru": [2.4, 2.62]}}, "the first cell": {"vectors, Å": [[12.184, 0.0, 0.0], [0.0, 12.184, 0.0], [0.0, 0.0, 12.184]], "atoms, Å": [["C", 4.93, 5.73, 9.89], ["C", 4.14, 1.48, 1.98], ["C", 3.58, 2.59, 7.95], ["C", 4.25, 10.93, 7.16], ["C", 8.32, 11.71, 9.09], ["C", 9.22, 5.16, 7.71], ["C", 3.74, 5.38, 1.42], ["C", 11.08, 10.8, 8.05], ["C", 5.35, 2.81, 4.12], ["C", 2.06, 1.32, 3.85], ["C", 0.6, 6.4, 1.61], ["C", 11.93, 5.42, 11.02], ["C", 10.53, 1.92, 3.83], ["C", 7.16, 2.73, 11.78], ["C", 9.74, 7.77, 0.26], ["C", 10.75, 5.71, 4.75], ["C", 6.01, 9.64, 9.74], ["C", 6.8, 8.24, 6.79], ["C", 9.73, 2.35, 9.53], ["C", 0.55, 8.1, 10.52], ["C", 0.38, 2.93, 1.65], ["C", 7.11, 3.42, 8.52], ["C", 5.33, 8.25, 4.17], ["C", 1.45, 10.75, 9.61], ["C", 4.95, 5.75, 6.71], ["C", 3.9, 8.08, 8.25], ["C", 3.03, 4.86, 4.31], ["C", 8.34, 8.58, 3.85], ["C", 11.92, 11.61, 4.86], ["C", 10.46, 10.44, 11.69], ["C", 11.8, 9.18, 2.29], ["C", 1.66, 0.59, 12.05], ["C", 7.18, 6.23, 2.78], ["C", 9.26, 4.36, 1.18], ["C", 8.45, 1.5, 5.91], ["Ru", 7.73, 3.06, 1.73], ["Ru", 0.21, 10.38, 6.37], ["Ru", 1.53, 4.68, 10.38], ["Ru", 3.65, 9.91, 1.04], ["Ru", 7.27, 11.09, 10.67], ["Ru", 3.79, 1.44, 4.97], ["Ru", 1.67, 3.3, 3.93], ["Ru", 10.62, 3.12, 2.13], ["Ru", 5.63, 10.44, 3.78], ["Ru", 10.09, 0.54, 8.53], ["Ru", 0.41, 7.63, 6.92], ["Ru", 8.83, 4.95, 5.62], ["Ru", 10.94, 10.96, 1.66], ["Ru", 4.19, 7.33, 0.87], ["Ru", 9.74, 7.51, 4.99], ["Ru", 0.51, 12.17, 8.36], ["Ru", 1.34, 5.59, 5.33], ["Ru", 8.06, 10.5, 2.71], ["Ru", 1.43, 11.21, 1.15], ["Ru", 2.29, 2.47, 11.51], ["Ru", 11.65, 2.55, 7.5], ["Ru", 0.09, 9.38, 9.0], ["Ru", 5.25, 2.52, 0.42], ["Ru", 6.04, 10.72, 0.98], ["Ru", 5.61, 2.26, 7.95], ["Ru", 4.54, 10.4, 10.82], ["Ru", 4.26, 6.57, 4.82], ["Ru", 9.8, 8.35, 2.35], ["Ru", 7.85, 5.26, 9.15], ["Ru", 2.08, 3.16, 6.58], ["Ru", 7.55, 0.31, 7.4], ["Ru", 11.92, 1.13, 0.6], ["Ru", 3.61, 8.82, 3.32], ["Ru", 6.46, 8.66, 11.48], ["Ru", 0.75, 10.32, 3.63], ["Ru", 9.49, 10.84, 6.79], ["Ru", 2.97, 10.85, 5.52], ["Ru", 7.94, 12.16, 4.74], ["Ru", 1.99, 7.47, 9.26], ["Ru", 10.93, 5.68, 6.86], ["Ru", 3.23, 0.62, 7.5], ["Ru", 2.61, 12.18, 10.25], ["Ru", 12.08, 5.15, 3.06], ["Ru", 2.05, 1.69, 1.82], ["Ru", 2.0, 9.54, 11.22], ["Ru", 11.58, 1.84, 10.19], ["Ru", 3.14, 6.6, 7.11], ["Ru", 11.94, 3.59, 11.95], ["Ru", 6.64, 4.61, 6.85], ["Ru", 9.72, 10.28, 9.69], ["Ru", 7.63, 9.6, 5.43], ["Ru", 8.13, 6.84, 0.93], ["Ru", 8.74, 2.72, 4.24], ["Ru", 11.39, 6.87, 9.6], ["Ru", 1.51, 8.54, 1.6], ["Ru", 6.65, 4.48, 3.94], ["Ru", 9.56, 0.05, 11.65], ["Ru", 8.23, 4.71, 11.64], ["Ru", 1.77, 4.42, 1.25], ["Ru", 6.28, 6.28, 11.2], ["Ru", 8.36, 7.02, 7.3], ["Ru", 6.11, 3.75, 10.31], ["Ru", 6.57, 2.19, 5.55], ["Ta", 5.81, 6.94, 8.28], ["Ta", 5.54, 11.93, 5.81], ["Ta", 5.41, 11.67, 8.76], ["Ta", 2.02, 8.42, 5.24], ["Ta", 0.97, 5.15, 7.89], ["Ta", 10.29, 8.56, 7.51], ["Ta", 5.97, 1.06, 3.02], ["Ta", 9.2, 5.38, 3.08], ["Ta", 10.25, 10.24, 4.35], ["Ta", 4.26, 1.98, 10.05], ["Ta", 0.03, 0.79, 3.2], ["Ta", 11.97, 7.56, 3.76], ["Ta", 3.97, 0.21, 0.31], ["Ta", 11.41, 3.55, 5.08], ["Ta", 9.3, 0.66, 2.42], ["Ta", 8.94, 2.91, 7.47], ["Ta", 3.87, 4.76, 11.54], ["Ta", 10.35, 4.48, 9.72], ["Ta", 1.26, 0.79, 5.79], ["Ta", 3.34, 11.68, 3.06], ["Ta", 4.05, 3.57, 2.68], ["Ta", 2.73, 9.9, 8.18], ["Ta", 10.49, 0.81, 5.74], ["Ta", 4.89, 8.96, 6.2], ["Ta", 9.52, 2.54, 11.94], ["Ta", 4.09, 7.88, 10.52], ["Ta", 10.79, 5.9, 0.64], ["Ta", 8.95, 7.37, 10.35], ["Ta", 1.53, 6.78, 11.87], ["Ta", 12.13, 11.52, 10.98], ["Ta", 1.61, 2.35, 8.97], ["Ta", 2.48, 6.36, 2.87], ["Ta", 4.37, 3.94, 5.69], ["Ta", 7.26, 0.65, 0.43], ["Ta", 6.99, 6.98, 4.87], ["Ta", 6.46, 8.28, 2.34], ["Ta", 7.54, 9.62, 8.29], ["Ta", 3.76, 4.64, 8.59], ["Ta", 11.53, 8.77, 12.14], ["Ta", 8.64, 9.69, 0.29], ["Ta", 7.71, 1.63, 9.86], ["Ta", 5.95, 5.21, 1.36]]}, "run_times": ["melting and quenching, on the learned potential PET-MAD-XS, 3 runs (140 atoms): 785 to 827 s each on 4 vCPUs (Intel Xeon).", "relaxations with the learned potential PET-MAD, and not DFT, 3 runs (140 atoms): 25 to 35 s each on 4 vCPUs (AMD EPYC, Intel Xeon).", "PBEsol relaxation, in VASP, 5 runs (140 atoms): 2,042 to 3,627 s each on 32 vCPUs (AMD EPYC, Intel Xeon).", "r²SCAN single point with optical matrix elements, in VASP, 3 runs (140 atoms): 675 to 1,310 s each on 32 vCPUs (AMD EPYC).", "PBEsol single point with optical matrix elements, in VASP, 3 runs (140 atoms): 501 to 974 s each on 32 vCPUs (AMD EPYC, Intel Xeon).", "LDA single point with optical matrix elements, in VASP, 3 runs (140 atoms): 540 to 735 s each on 32 vCPUs (AMD EPYC, Intel Xeon)."]}